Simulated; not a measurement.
{"formula": "Sb2Se3", "space_group": "R-3m", "property": "Seebeck coefficient against doping and temperature", "of": {"carriers": "holes"}, "method": {"name": "Boltzmann equation at a constant relaxation time, on r²SCAN's bands with spin–orbit coupling and without rVV10", "program": "The DFT code and BoltzTraP2 26.3.1", "known_error": "In our tests on six undoped semimetals at 300 K, it had the wrong sign in four, and missed the measured coefficients by 9 to 177 μV/K. In later tests with the DFT code on ScAs and WSi₂, whose bands overlap by over 1 eV, it had the right signs, and missed their small coefficients by up to 7 μV/K. In our tests on 18 doped crystals with gaps under 1 eV in r²SCAN, it missed 76 measured coefficients by 24 μV/K in the median, and nine in ten by under 100. Our checks add no k-points between the lines that a note describes, so a value can occasionally be off by several times what they show, above all where many bands cross near an edge, as in a supercell."}, "notes": ["Each mass is that of one parabolic band with as many holes and the same conductivity or Seebeck coefficient. Those are of the holes alone, and count the undoped crystal's own among them.", "The values without an axis are for grains of all orientations side by side.", "While one sign of carrier conducts, the coefficient depends on how the relaxation time changes with energy, and not on its length. The second set of values has scattering in proportion to the density of states, which in doped crystals missed measurements by more, nearly always falling short, and sometimes had the wrong sign.", "Doping only moves the Fermi level in the static crystal's bands, which is crude at 10²¹ per cm³. Phonon drag and polarons are left out, and whether the crystal can be so doped or so heated isn't calculated.", "The remaining notes are on the crystal's structure and ground state.", "With spin–orbit coupling a gap in r²SCAN+rVV10 is usually too narrow, so it needn't be nearer the real one than the gap without."], "caution": "Some of these results are doubtful; see the notes after them.", "structure": {"cell": {"a": 4.03, "c": 28.992}, "sites": [["Sb", "6c", 0, 0, 0.3981], ["Se", "3a", 0, 0, 0], ["Se", "6c", 0, 0, 0.2153]], "relaxed_in": "r²SCAN+rVV10", "starting_structure": "a calculated one from the Open Quantum Materials Database"}, "values": {"net_doping_per_cm3": [1e+18, 1e+19, 1e+20, 1e+21], "seebeck_coefficient_microvolt_per_K": {"300 K": [198, 140, 129, 42], "600 K": [50, 255, 210, 83], "900 K": [35, 134, 257, 120]}, "seebeck_coefficient_with_scattering_by_density_of_states_microvolt_per_K": {"300 K": [68, 39, -13, 12], "600 K": [-53, 23, 22, 20], "900 K": [-55, -43, 27, 24]}, "seebeck_coefficient_by_axis_microvolt_per_K": {"a": {"300 K": [194, 150, 126, 42], "600 K": [15, 249, 209, 83], "900 K": [-3, 98, 254, 119]}, "c": {"300 K": [205, 120, 137, 41], "600 K": [169, 271, 212, 83], "900 K": [202, 262, 265, 120]}}, "conductivity_over_relaxation_time_1e18_per_ohm_m_s": {"300 K": [0.17, 1.1, 8.8, 70], "600 K": [0.65, 1.1, 8.3, 64], "900 K": [2.0, 2.1, 7.5, 57]}, "conductivity_over_relaxation_time_by_axis_1e18_per_ohm_m_s": {"a": {"300 K": [0.16, 1.1, 9.8, 75], "600 K": [0.75, 1.2, 9.0, 69], "900 K": [2.5, 2.5, 8.1, 61]}, "c": {"300 K": [0.17, 1.0, 6.9, 59], "600 K": [0.44, 0.93, 6.8, 54], "900 K": [1.2, 1.4, 6.1, 48]}}, "undoped_seebeck_coefficient_microvolt_per_K": {"300 K": -40, "600 K": 3, "900 K": 24}, "undoped_seebeck_coefficient_with_scattering_by_density_of_states_microvolt_per_K": {"300 K": -74, "600 K": -62, "900 K": -56}, "undoped_seebeck_coefficient_by_axis_microvolt_per_K": {"a": {"300 K": -75, "600 K": -32, "900 K": -15}, "c": {"300 K": 52, "600 K": 133, "900 K": 193}}, "undoped_conductivity_over_relaxation_time_1e18_per_ohm_m_s": {"300 K": 0.1, "600 K": 0.65, "900 K": 2.0}, "undoped_conductivity_over_relaxation_time_by_axis_1e18_per_ohm_m_s": {"a": {"300 K": 0.11, "600 K": 0.77, "900 K": 2.5}, "c": {"300 K": 0.086, "600 K": 0.42, "900 K": 1.1}}, "undoped_carriers_of_each_sign_per_cm3": {"300 K": 2.8e+17, "600 K": 2.7e+18, "900 K": 1.1e+19}, "fermi_level_below_the_valence_band_top_eV": {"300 K": [0.0, 0.09, 0.22, 0.4], "600 K": [-0.04, 0.03, 0.17, 0.38], "900 K": [-0.07, -0.04, 0.11, 0.35]}, "conductivity_mass_in_electron_masses": {"300 K": [0.2, 0.26, 0.32, 0.4], "600 K": [0.29, 0.3, 0.34, 0.44], "900 K": [0.36, 0.37, 0.39, 0.5]}, "seebeck_mass_in_electron_masses": {"300 K": [0.17, 0.26, 1.1, 1.4], "600 K": [0.54, 0.62, 1.1, 1.4], "900 K": [1.0, 1.1, 1.2, 1.5]}, "highest_power_factor_over_relaxation_time_1e10_W_per_m_K2_s": {"300 K": 23, "600 K": 55, "900 K": 85}, "doping_at_that_power_factor_per_cm3": {"300 K": 3e+20, "600 K": 4e+20, "900 K": 6e+20}, "seebeck_coefficient_at_that_power_factor_microvolt_per_K": {"300 K": 99, "600 K": 135, "900 K": 150}, "with_a_coefficient_of_at_least_100_microvolt_per_K": {"highest_power_factor_over_relaxation_time_1e10_W_per_m_K2_s": {"300 K": 23}, "doping_at_that_power_factor_per_cm3": {"300 K": 3e+20}, "seebeck_coefficient_at_that_power_factor_microvolt_per_K": {"300 K": 101}}, "gap_of_these_bands_eV": 0.06}, "ground_state": {"method": "r²SCAN+rVV10", "program": "dft", "energy_above_hull_meV_per_atom": 17, "magnetic_order": "none"}, "notes_on_the_results": {"notes": ["The undoped crystal's own electrons and holes change the coefficient by 10 μV/K or more up to 10¹⁸ per cm³ at 300 K, up to 10¹⁹ at 600 K and up to 10²⁰ at 900 K, and the second set's often at heavier doping and lower temperature too. Those values hang on the gap, and on giving electrons and holes the same relaxation time. r²SCAN usually makes a gap too narrow. HSE06 gives these bands a gap of 0.19 eV.", "The bands have a gap of 0.06 eV, against a gap of 0.17 eV without spin–orbit coupling. A narrow gap or an overlap can change much with the method, and these results with it.", "Within 0.3 eV of their top, the valence bands have maxima at Γ (one valley) and at a point near k = (0.27, 0, 0.94) (6 valleys, 0.23 eV lower). Here k is in the reciprocal axes of the conventional cell. Valleys with a barrier of under 15 meV between them count as one. Where two bands cross, the interpolation can make the crossing look like a valley.", "The sums count the calculated bands' states within 1.2 eV of the band edges, with BoltzTraP2's limit on the Fermi function's argument (fd._FD_XMAX) set to 60. For the second set, our script finds the mean squared velocity at each energy in bins of 0.005 meV, on up to eight randomly shifted k-meshes.", "BoltzTraP2 interpolated the bands from 627 k-points that symmetry leaves distinct, and misses further points near the edges by about 1 meV. The crystal's lattice planes lie up to 9.7 Å apart, so each k-point near a band edge was put on a line of 16 across the zone, at right angles to those planes. As a check, the sums were repeated with lines of half as many, and with a Fourier series that is smoother from one line to the next, and on a coarser mesh of the interpolated bands, each time with other random shifts. That changes the given tables of Seebeck coefficients and conductivities by 4% or less, with a coefficient's size taken as at least 86 μV/K and at most 500.", "The undoped values hang on the gap, and the coefficient above all on the assumption that electrons and holes have the same relaxation time. At 600 and 900 K the two sets disagree even in its sign, so the bands alone don't settle it.", "The highest power factor is sought among the dopings of 10¹⁷ to 10²¹ per cm³ that give the coefficient the carriers' own sign, and leave the Fermi level within 0.5 eV of the gap. At 300 K its coefficient is under 100 μV/K in size, so the carriers' own conduction of heat would leave a poor thermoelectric.", "The remaining notes are on the crystal's structure and ground state.", "The crystal lies 17 meV per atom above another structure of this formula, a measured one (COD 1537807) in space group Pnma, whose strongest bonds, judged by their lengths, form chains.", "In r²SCAN+rVV10, a gap as narrow as this crystal's is often half the real one, or less."]}, "run_times": {"this_property": ["r²SCAN single point, 2 runs (5 atoms): 5 s (100 k-points) and 6 s (392 k-points) on 4 vCPUs (AMD EPYC).", "r²SCAN single point with band energies, 3 runs (5 atoms, 200 k-points): from 5 s (bands at 3 k-points) to 8 s (bands at 104 k-points) on 4 vCPUs (AMD EPYC), summing to 18 s.", "r²SCAN+SOC single point with band energies, 2 runs (5 atoms, 147 k-points): 6 s (bands at 48 k-points) and 14 s (bands at 70 k-points) on 16 vCPUs (AMD EPYC).", "r²SCAN+SOC single point with band energies, 5 runs (5 atoms, 147 k-points): from 11 s (bands at 3 k-points) to 2.1 min (bands at 179 k-points) on 4 vCPUs, summing to 5.2 min.", "BoltzTraP2, band interpolation and Boltzmann transport, 4 runs (5 atoms, 5 bands): from 25 s (331 irreducible k-points) to 46 s (627 irreducible k-points) on 4 vCPUs (AMD EPYC), summing to 2.3 min.", "BoltzTraP2, band interpolation and search for valleys (5 atoms, 5 bands, 96 irreducible k-points): 12 s on 4 vCPUs (AMD EPYC).", "Together these used 38 vCPU-minutes."]}}